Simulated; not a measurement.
{"formula": "CaTcCl6", "space_group": "C2/m", "property": "altermagnetism and spin splitting", "method": {"name": "r²SCAN+rVV10", "program": "dft", "known_error": "Its classing of a given order agreed with a second analysis for all 137 antiferromagnets in our tests, so it is as sure as the calculated order and structure."}, "notes": ["The remaining notes are on the crystal's structure and ground state.", "Without a U, the gap in r²SCAN+rVV10 of a compound with moments on an open d shell can be several times too narrow.", "r²SCAN+rVV10 can choose the wrong magnetic order, or give one to a crystal that really has none."], "structure": {"cell": {"a": 7.801, "b": 9.757, "c": 6.778, "beta": 113.49}, "sites": [["Ca", "2a", 0, 0, 0], ["Tc", "2c", 0, 0, 0.5], ["Cl", "4i", 0.266, 0, 0.4169], ["Cl", "8j", 0.1326, 0.1695, 0.7678]], "relaxed_in": "r²SCAN+rVV10", "starting_structure": "a calculated one from the Alexandria database"}, "values": {"is_altermagnet": false, "largest_spin_moment_within_a_sphere_μB": 2.05}, "ground_state": {"method": "r²SCAN+rVV10", "program": "dft", "energy_above_hull_meV_per_atom": 53, "magnetic_order": "antiferromagnetic"}, "notes_on_the_results": {"notes": ["In the calculated order, spins are opposed in all of the Tc–Tc pairs at 6.25 Å and in all at 6.78 Å. The real crystal's pattern can be another.", "It isn't an altermagnet, since a translation takes one spin's atoms to the other's, which makes the two spins' bands the same at every k-point. None of the orders that were searched is one."]}}